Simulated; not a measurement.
{"formula": "CuHgSeBr", "space_group": "Pmma", "property": "point defect", "of": {"defect": "Se on Br's site", "site": ["Br", "2e", 0.25, 0, 0.4878]}, "method": {"name": "HSE06 supercell at one k-point, with the atoms held where r²SCAN+rVV10 left them after a search in PBEsol, and corrected for its size", "program": "VASP 6.6.1, with our DFT code for the band gap and the permittivities, and pydefect 0.10.1 for the correction", "known_error": "This sort of defect wasn't checked systematically, but donors' levels deeper than 0.1 eV were 0.3 eV from measured ones on average, and anion vacancies' 0.5 eV; it binds localised holes less deeply than our study in r²SCAN, by up to 2 eV in the widest gaps."}, "notes": ["VASP then ran HSE06 on three of the defect's structures and on the perfect cell, with the atoms held. Those are the states that were stable in r²SCAN or might become so, and the hybrid hasn't tested any other charge. The valence-band top is the perfect cell's highest level, moved by r²SCAN's step from its k-point to the true top, and the gap of 1.8 eV is HSE06's by our DFT code. These values leave out spin–orbit coupling, which hardly changes the ground state's gap.", "Only the nearest neighbours are listed, so longer bonds may be left out.", "The remaining notes are on the crystal's structure and ground state.", "r²SCAN binds monovalent Cu in halides too weakly against divalent Cu and the metal, by 0.3 to 0.5 eV for each Cu atom in our tests against measurement. So it makes the real CuCl, CuBr and CuI unstable, and halides with less Cu too stable.", "r²SCAN+rVV10 puts Cu's and Ag's filled d levels too high, so such a compound's gap is typically 0.6 to 1.1 eV too narrow, and can close."], "caution": "Some of these results are doubtful; see the notes after them.", "values": {"host_band_gap_eV": 1.82, "stable_charges": [0, -1], "further_charges_may_be_stable": true, "transition_levels": [{"charges": "0/-1", "above_valence_band_eV": 0.59, "below_conduction_band_eV": 1.23}]}, "structure": {"cell": {"a": 9.883, "b": 4.264, "c": 9.631}, "sites": [["Cu", "4i", 0.1109, 0, 0.279], ["Hg", "2b", 0, 0.5, 0], ["Hg", "2f", 0.25, 0.5, 0.7152], ["Se", "4j", -0.004, 0.5, 0.7399], ["Br", "2e", 0.25, 0, 0.0486], ["Br", "2e", 0.25, 0, 0.4878]], "relaxed_in": "r²SCAN+rVV10", "starting_structure": "a measured one from the Crystallography Open Database"}, "ground_state": {"method": "r²SCAN+rVV10", "program": "our DFT code", "energy_above_hull_meV_per_atom": 23, "magnetic_order": "none"}, "notes_on_the_results": {"notes": ["Charges from +1 to −1 were calculated, in a supercell of 48 atoms whose images lie 9.6 Å apart. There, at one mean-value k-point, away from Γ, VASP relaxed nine defect structures with PBEsol, and then, with r²SCAN+rVV10, the best at each charge that the defect held. A relaxation stops, often at its first step in the second functional, once it is predicted to gain under 4 meV more in the first or 8 meV in the second, and that gain is counted. One that runs out of steps may have up to 50 meV left. The size correction (after Kumagai and Oba) uses a static permittivity of 9.1 to 13.5 by axis. Of two sites it is on the one that is lowest at a charge of −1, by 0.11 eV in PBEsol. Its other charges were started only there, and on another site its levels may differ.", "As the Fermi level rises through the gap, the defect's charge goes from 0 to −1. (0/−1) lies 0.59 eV above the valence-band top and 1.23 eV below the conduction-band bottom. No positive state was found to be stable in the gap (but no starting structure put a second hole into the first one's distortion).", "Counting from the valence-band top, the study from r²SCAN+rVV10's energies, in the same gap, has (0/−1) at 0.49 eV. That study's energy at a charge of 0 isn't plain r²SCAN's, whose self-interaction tends to spread a carrier. The trapped hole's energy is taken from its orbital, as calculated in the same structure without that carrier.", "At a charge of −1, it has 2 Cu at 2.32 Å and 2 Hg at 2.66 Å, where Br had 2 Cu at 2.44 Å. At a charge of 0, with one unpaired electron and 77% of the atoms' spin on one Se and two Cu, it has 2 Cu at 2.33 Å and 2 Hg at 2.76 Å, where Br had 2 Cu at 2.44 Å.", "With self-interaction taken out, the study in r²SCAN traps a hole 0.49 eV from the valence-band top, at a charge of 0. Methods can differ by half an eV or more on such a carrier, even on one structure."]}, "run_times": {"this_property": ["Our DFT code, r²SCAN single point, 2 runs (16 atoms): 16 s (24 k-points) and 31 s (108 k-points) on 4 vCPUs (AMD EPYC).", "Our DFT code, r²SCAN single point with band energies (16 atoms, 72 k-points, bands at 81 k-points): 34 s on 16 vCPUs (AMD EPYC).", "Our DFT code, r²SCAN single point with band energies (16 atoms, 72 k-points, bands at 4 k-points): 26 s on 4 vCPUs (AMD EPYC).", "Our DFT code, HSE06 single point with band energies (16 atoms, 63 k-points, bands at 2 k-points): 2.1 min on 32 vCPUs (AMD EPYC).", "Our DFT code, r²SCAN single point with band energies (16 atoms, 63 k-points, bands at 4 k-points): 15 s on 4 vCPUs (AMD EPYC).", "Our DFT code, r²SCAN DFPT Γ-point phonons, permittivity and Born charges with their ground state (16 atoms, 72 k-points, further k-points of its own for the field's response): 3.1 min on 16 vCPUs (AMD EPYC).", "pydefect, finite-size charge corrections, 15 runs: 2 to 3 s each on 4 vCPUs (AMD EPYC), summing to 40 s.", "Its runs, timed or not, include those on the perfect crystal, and the semilocal search for the defect's structures."]}}